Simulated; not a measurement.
{"formula": "Er2CuGe4O12", "space_group": "P-1", "property": "effective masses", "method": {"name": "r²SCAN without spin–orbit coupling or phonons, as the bare bands' conductivity masses, averaged over each edge's carriers at 300 K", "program": "Our DFT code and BoltzTraP2 26.3.1", "known_error": "We have no test on magnets or on bands as narrow as its electrons' and holes', whose masses depend strongly on the functional, and whose real carriers often hop as small polarons."}, "notes": ["A carrier's mass is the harmonic mean over directions.", "The distance to the next band is the least at one k-point, among the states within 0.1 eV of the edge.", "A density-of-states mass is that of one band with both spins which would hold as many carriers.", "Real 4f levels, which are left out, can lie within the gap, and then take the place of a band edge.", "The moments are held in their order, which a real crystal may have lost at 300 K. Another order, even of nearly the same energy, can halve or double a heavy mass.", "Coordinates of k are in the reciprocal axes of the conventional cell.", "The remaining notes are on the crystal's structure and ground state.", "Er is calculated as trivalent, with its 4f electrons held in the core, so their moment and levels are left out. Its PAW file is pslibrary's, regenerated with an added f projector that was set by agreement with VASP.", "r²SCAN can choose the wrong magnetic order, or give one to a crystal that really has none."], "caution": "Some of these results are doubtful; see the notes after them.", "structure": {"cell": {"a": 4.923, "b": 7.14, "c": 7.844, "alpha": 66.59, "beta": 87.34, "gamma": 77.51}, "sites": [["Er", "2i", 0.0467, 0.7687, 0.4529], ["Cu", "1a", 0, 0, 0], ["Ge", "2i", 0.4197, 0.3821, 0.7932], ["Ge", "2i", 0.4612, 0.1644, 0.2247], ["O", "2i", 0.2169, 0.4235, 0.6024], ["O", "2i", 0.2257, 0.065, 0.3903], ["O", "2i", 0.2481, 0.0109, 0.7963], ["O", "2i", 0.2524, 0.7734, 0.1941], ["O", "2i", 0.2673, 0.3032, 0.0103], ["O", "2i", 0.409, 0.6574, 0.712]], "relaxed_in": "r²SCAN", "starting_structure": "a measured one from the Crystallography Open Database"}, "values": {"electron_mass_mₑ": 8.6, "electron_masses_by_direction_mₑ": {"at 14° from [1−10]": 4.5, "at 7° from the normal to the ab plane": 11, "at 10° from [110]": 34}, "electron_density_of_states_mass_mₑ": 7.4, "effective_density_of_conduction_states_at_300_K_per_cm3": 5.1e+20, "conduction_bottom_at": "zone-boundary point k = (0.5, 0, 0)", "distance_to_the_next_conduction_band_of_its_spin_eV": 1.43, "distance_to_the_conduction_bottom_of_the_other_spin_eV": 1.41, "hole_mass_mₑ": 3.6, "hole_masses_by_direction_mₑ": {"at 25° from [1−11]": 2.3, "at 10° from [10−1]": 2.8, "at 15° from b": 25}, "hole_density_of_states_mass_mₑ": 3.9, "effective_density_of_valence_states_at_300_K_per_cm3": 2e+20, "valence_top_at": "near k = (0.42, 0.7, 0.32)", "distance_to_the_next_valence_band_of_its_spin_eV": 0.45, "distance_to_the_valence_top_of_the_other_spin_eV": 0.2}, "ground_state": {"method": "r²SCAN", "program": "our DFT code", "energy_above_hull_meV_per_atom": 29, "magnetic_order_without_4f_moments": "ferromagnetic", "kind_of_order_is_decided_in_this_method": false}, "notes_on_the_results": {"notes": ["HSE06 puts the conduction bottom near k = (−0.09, 0.38, 0.5), so the electrons' masses may differ from these.", "HSE06 puts the valence top at zone-boundary point k = (0.5, 0, −0.5), so the holes' masses may differ from these.", "The gap of these bands, 1.94 eV, is well under HSE06's, 4.30, but HSE06 can overstate the gaps of such compounds, so either may be the nearer.", "The remaining notes are on the crystal's structure and ground state.", "The magnetic order is undecided, since the lowest states are too close to rank with confidence.", "The gap depends on the order: in r²SCAN and on the same k-points, another state, with opposed spins and no net moment, has a gap that is 0.08 eV wider.", "Without a U, the gap in r²SCAN of a compound with moments on an open d shell can be several times too narrow."]}, "run_times": {"this_property": ["Our DFT code, r²SCAN single point with band energies, 5 runs (19 atoms, 192 k-points, spin-polarised): from 30 s (bands at 1 k-point) to 58 s (bands at 320 k-points) on 16 vCPUs (AMD EPYC), summing to 4.0 min.", "BoltzTraP2, band interpolation and Boltzmann transport (19 atoms, 6 bands, 369 irreducible k-points): 4 s on 4 vCPUs (Intel Xeon).", "Together these used 64 vCPU-minutes."]}}